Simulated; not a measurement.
{"formula": "ZrAl2", "space_group": "P6_3/mmc", "property": "relaxed structure and ground state", "method": {"name": "r²SCAN0", "program": "dft", "in_general": "The crystal is relaxed with density functional theory in a plane-wave PAW code, using r²SCAN0, a hybrid of r²SCAN with a quarter of exact exchange, with spin. DFT starts from a learned potential's guess (PET-MAD or PET-OMat) where that lies near the starting structure, and from the starting structure too where the guess goes far. A few collinear magnetic orders are tried wherever a moment survives, and the relaxation keeps the starting symmetry unless such an order lowers it. All this is at 0 K, for perfectly ordered crystals, without zero-point energy, spin–orbit coupling, a Hubbard U or long-range dispersion forces. Here r²SCAN relaxes each crystal first and searches its magnetic orders. r²SCAN0 then relaxes it again on a coarser k-mesh, and its energy is corrected to the usual mesh by the change that r²SCAN shows between the two. In HSE06, where we tested it, that leaves an error of about 2 meV per atom in an insulator, and up to 20 in a metal. Where both functionals give a crystal no moments and a gap of over 0.15 eV, and r²SCAN shows that the coarser mesh displaces its structure, that is corrected in the same way."}, "notes": ["r²SCAN0 began from r²SCAN's result, and ran on a coarser k-mesh. Its energy is corrected to the usual mesh by the change that r²SCAN shows between the two, which in a metal leaves it uncertain by 5 to 20 meV per atom."], "structure": {"cell": {"a": 5.276, "c": 8.689}, "sites": [["Zr", "4f", "1/3", "2/3", 0.0648], ["Al", "2a", 0, 0, 0], ["Al", "6h", 0.8286, 0.6572, 0.25]], "relaxed_in": "r²SCAN0", "starting_structure": "a calculated one from the Materials Project", "before_relaxation": {"space_group": "P6_3/mmc", "cell": {"a": 5.276, "c": 8.739}, "sites": [["Zr", "4f", "1/3", "2/3", 0.0651], ["Al", "2a", 0, 0, 0], ["Al", "6h", 0.8293, 0.6586, 0.25]]}}, "values": {"volume_Å3_per_atom": 17.45, "density_g_per_cm3": 4.6, "formation_energy_eV_per_atom": -0.671, "band_gap_eV": 0.0, "magnetic_order": "none"}, "notes_on_the_results": {"notes": ["Relaxed ZrAl₂: space group P6_3/mmc, 12 atoms in the primitive cell, 17.45 Å³ per atom, 4.60 g/cm³", "Neighbours: Zr has 12 Al (6 at 3.09, 3 at 3.10 and 3 at 3.11 Å) and 4 Zr (1 at 3.22 and 3 at 3.25 Å). Al1 has 6 Al at 2.68 Å and 6 Zr at 3.10 Å [icosahedron]. Al2 has 6 Al (2 at 2.56, 2 at 2.68 and 2 at 2.71 Å) and 6 Zr (4 at 3.09 and 2 at 3.11 Å) [icosahedron].", "Formation energy: −0.671 eV per atom, from ω-Zr (space group P6/mmm; r²SCAN0 puts this form 18 meV per atom lower than hcp Zr) and fcc Al (space group Fm-3m).", "Magnetism: no moments. No lower state with moments came from a search in r²SCAN.", "r²SCAN had relaxed the crystal to 17.58 Å³ per atom.", "Band gap (r²SCAN0): none, so it is a metal."]}, "run_times": {"this_calculation": ["r²SCAN single point, 7 runs (12 atoms): from 5 s (196 k-points, light settings) to 11 s (600 k-points) on 4 vCPUs, summing to 50 s.", "r²SCAN relaxation (12 atoms, 245 k-points, 5 steps): 5 s on 16 vCPUs (AMD EPYC).", "r²SCAN0 relaxation (12 atoms, 75 k-points, 5 steps): 2.7 min on 16 vCPUs (AMD EPYC).", "Together these used 48 vCPU-minutes."]}}